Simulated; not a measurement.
{"formula": "Rb2NaNiF6", "space_group": "I4/mmm", "property": "electric field gradients and quadrupole couplings", "method": {"name": "r²SCAN+U (U = 2.4 eV on Ni)", "program": "our DFT code", "known_error": "In our tests on 74 crystals, none a known magnet or with a U, 83 quadrupole couplings lay typically 10% from the measured ones, but small ones can be far off, and in four salts with nearly degenerate d orbitals Fe's Mössbauer splittings were mostly 1.6 to 3 times too large."}, "notes": ["The gradients are for atoms at rest. Vzz is the tensor's principal value of largest size. A coupling is the size of eQVzz/h, for the isotope's tabulated quadrupole moment Q (Stone, IAEA, INDC(NDS)-0833, 2021). A site's number counts its element's sites in the structure's order.", "The gradient at Ni is less sure than the known error says. In our repeats of gradients over 0.3 × 10²¹ V/m² that passed our other checks, our DFT code's and VASP's sizes differed by over a quarter at 17 of 48 sites of Ni and 12 of 44 of Ir, against 4% of all others.", "The gradients are those of the magnetic state, whose order, uneven filling of the orbitals or slight distortion can give a site a gradient or an asymmetry that the structure's symmetry forbids. Where it makes a site's atoms differ, the largest is given. An NQR line leaves out the hyperfine field of that order, which would split it.", "The remaining notes are on the crystal's structure and ground state.", "In our tests on five chlorides and bromides, the gap in r²SCAN with a U was up to 1.5 eV too narrow. We have tested no fluoride, whose gap may be several eV too narrow.", "r²SCAN+U can choose the wrong magnetic order, or give one to a crystal that really has none.", "With a U, an order of the d orbitals can distort a crystal far more than it really does."], "caution": "The crystal's structure or ground state is in some doubt; see the notes after the results.", "structure": {"cell": {"a": 5.827, "c": 8.525}, "sites": [["Rb", "4d", 0, 0.5, 0.25], ["Na", "2a", 0, 0, 0], ["Ni", "2b", 0, 0, 0.5], ["F", "4e", 0, 0, 0.2641], ["F", "8h", 0.2786, 0.2786, 0]], "relaxed_in": "r²SCAN+U (U = 2.4 eV on Ni)", "starting_structure": "a calculated one from the Materials Project"}, "values": {"sites": {"Rb": {"Vzz_1e21_V_per_m2": 1.56, "asymmetry": 0.0, "isotope": "87Rb", "quadrupole_coupling_size_MHz": 5.04, "highest_NQR_line_MHz": 2.52}, "Na": {"Vzz_1e21_V_per_m2": -0.89, "asymmetry": 0.0, "Vzz_axis": "along c (towards a neighbouring F)", "isotope": "23Na", "quadrupole_coupling_size_MHz": 2.24, "highest_NQR_line_MHz": 1.12}, "Ni": {"Vzz_1e21_V_per_m2": -14.3, "asymmetry": 0.0, "isotope": "61Ni", "quadrupole_coupling_size_MHz": 56.1, "highest_NQR_line_MHz": 28.0}, "F1": {"Vzz_1e21_V_per_m2": 7.89, "asymmetry": 0.0}, "F2": {"Vzz_1e21_V_per_m2": 16.1, "asymmetry": 0.0}}}, "ground_state": {"method": "r²SCAN+U", "program": "our DFT code", "energy_above_hull_meV_per_atom": 0, "magnetic_order": "ferromagnetic", "kind_of_order_is_decided_in_this_method": false}, "notes_on_the_results": {"notes": ["The remaining notes are on the crystal's structure and ground state.", "The starting structure has space group Fm-3m with 10 atoms in the primitive cell.", "The electrons with a U may settle in several states, and this is the lowest that a search found in this cell.", "The search for the ground state also went on from the structure and moments of another calculation of this crystal, which had ended lower than its usual starts, and whose times aren't counted here. That calculation began from its own structure, in space group P4/mmm, which may have been a measured one."]}, "run_times": {"this_property": ["Our DFT code, r²SCAN+U single point with electric field gradients (10 atoms, 7×7×7 k-mesh, spin-polarised): 30 s on 16 vCPUs (Intel Xeon)."]}}